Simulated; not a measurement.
{"formula": "Tl2Ba(CO3)2", "space_group": "R-3m", "property": "band gap", "method": {"name": "HSE06, without phonons or spin–orbit coupling, but for the values that name the coupling", "program": "dft", "known_error": "In our tests on 56 compounds of Tl, Pb or Bi, HSE06 without spin–orbit coupling missed the measured gap by 0.5 eV on average, and was usually too wide."}, "notes": ["The change that spin–orbit coupling makes to the gap is from HSE06 made self-consistent with it.", "In our tests on 16 gaps under 4 eV, HSE06 with the coupling was 0.2 eV narrower than measured on average, and it can be 1 eV narrower in an ionic crystal."], "values": {"band_gap_eV": 4.57, "gap_type": "direct", "valence_top_at": "Γ", "conduction_bottom_at": "Γ", "least_direct_gap_eV": 4.57, "band_gap_with_spin_orbit_eV": 4.35, "least_direct_gap_with_spin_orbit_eV": 4.35}, "structure": {"cell": {"a": 5.644, "c": 20.55}, "sites": [["Tl", "6c", 0, 0, 0.2025], ["Ba", "3a", 0, 0, 0], ["C", "6c", 0, 0, 0.4193], ["O", "18h", 0.1319, 0.8681, 0.5809]], "relaxed_in": "r²SCAN", "starting_structure": "a calculated one from the Alexandria database"}, "ground_state": {"method": "r²SCAN", "program": "dft", "energy_above_hull_meV_per_atom": 52, "band_gap_eV": 3.42, "band_gap_with_spin_orbit_eV": 3.21, "magnetic_order": "none"}, "run_times": {"this_property": ["HSE06 single point with band energies (11 atoms, 36 k-points, bands at 3 k-points): 11 s on 16 vCPUs (Intel Xeon).", "HSE06 single point (11 atoms, 25 k-points): 5 s on 16 vCPUs (Intel Xeon).", "HSE06+SOC single point (11 atoms, 25 k-points): 23 s on 16 vCPUs (Intel Xeon).", "Together these used 10 vCPU-minutes."]}}